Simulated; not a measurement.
{"formula": "Bi(HSeO3)(SeO3)", "space_group": "Cc", "property": "band gap under pressure", "method": {"name": "r²SCAN+rVV10, from cells of slightly less and more volume with the shape and atoms relaxed, at 0 K", "program": "dft", "known_error": "In our tests of r²SCAN on nine mostly stiff crystals without moments, the gap's dE/d ln V was on average 1.0 eV from the measured one and its dE/dP 7 meV per GPa, though a soft crystal's error per GPa can be many times that."}, "notes": ["Its molecules, chains or layers are only weakly bound to one another, so the modulus, and any slope per GPa, is rough.", "The slopes leave out spin–orbit coupling, which can change them.", "The remaining notes are on the crystal's structure and ground state.", "Without spin–orbit coupling, a wide gap in r²SCAN+rVV10 of an oxide of Bi is typically within about 10% of the measured edge of absorption.", "With spin–orbit coupling a gap in r²SCAN+rVV10 is usually too narrow, so it needn't be nearer the real one than the gap without."], "structure": {"cell": {"a": 5.585, "b": 6.73, "c": 15.044, "beta": 90.17}, "sites": [["Bi", "4a", 0, 0.2058, 0], ["H", "4a", -0.0855, -0.1336, 0.7089], ["Se", "4a", 0.4789, 0.1176, 0.1334], ["Se", "4a", 0.4879, 0.2472, 0.8471], ["O", "4a", 0.2166, 0.153, 0.4047], ["O", "4a", 0.2423, 0.2562, 0.6289], ["O", "4a", 0.2517, 0.3504, 0.9012], ["O", "4a", 0.2737, 0.2976, 0.1124], ["O", "4a", 0.4689, 0.0258, 0.0249], ["O", "4a", 0.5017, 0.4244, 0.7607]], "relaxed_in": "r²SCAN+rVV10", "starting_structure": "a calculated one from the Materials Project"}, "values": {"gap_slope_with_pressure_meV_per_GPa": -71.9, "gap_slope_with_log_volume_eV": 1.75, "least_direct_gap_slope_with_log_volume_eV": 1.49, "hydrostatic_bulk_modulus_GPa": 24.4}, "ground_state": {"method": "r²SCAN+rVV10", "program": "dft", "energy_above_hull_meV_per_atom": 7, "band_gap_eV": 4.03, "band_gap_with_spin_orbit_eV": 3.67, "magnetic_order": "none"}, "notes_on_the_results": {"notes": ["With 2% less and more volume (steps of 0.02 in ln V), and the shape and atoms relaxed, the pressure changes by +0.52 and −0.45 GPa, which is a bulk modulus of 24.4 GPa. Each 1% of volume changes a by 0.14%, b by 0.47% and c by 0.39%, and the angles too.", "The r²SCAN+rVV10 gap changes by −36 meV when squeezed and by +34 meV when stretched, so dE/d ln V is 1.75 eV and dE/dP is −71.9 meV per GPa.", "The least direct gap changes by −30 meV when squeezed and by +30 meV when stretched, so its dE/d ln V is 1.49 eV and its dE/dP is −61.1 meV per GPa."]}, "run_times": {"this_property": ["r²SCAN+rVV10 relaxation in a fixed cell, 7 runs (20 atoms, 144 k-points): from 23 s (1 step) to 82 s (8 steps) on 16 vCPUs (AMD EPYC), summing to 5.8 min.", "r²SCAN+rVV10 single point with band energies, 3 runs (20 atoms, 32 k-points, bands at 43 k-points): 10 to 12 s each on 16 vCPUs (AMD EPYC), summing to 34 s.", "Together these used 1.7 vCPU-hours."]}}